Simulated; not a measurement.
{"formula": "CS2", "space_group": "Cmce", "property": "effective masses", "method": {"name": "r²SCAN+rVV10 without spin–orbit coupling or phonons, as the bare bands' conductivity masses, averaged over each edge's carriers at 300 K", "program": "The DFT code and BoltzTraP2 26.3.1", "known_error": "We have no test on crystals of molecules, whose masses depend strongly on the functional, and whose real carriers often hop as small polarons."}, "notes": ["A carrier's mass is the harmonic mean over directions.", "The distance to the next band is the least at one k-point, among the states within 0.1 eV of the edge.", "Coordinates of k are in the reciprocal axes of the conventional cell.", "The remaining notes are on the crystal's structure and ground state.", "In a crystal of molecules, the gap in r²SCAN+rVV10 was typically 35 to 45% narrower than by G₀W₀ in our tests."], "structure": {"cell": {"a": 6.128, "b": 5.362, "c": 9.218}, "sites": [["C", "4a", 0, 0, 0], ["S", "8f", 0, 0.1989, 0.1225]], "relaxed_in": "r²SCAN+rVV10", "starting_structure": "a calculated one from the Materials Project"}, "values": {"electron_mass_mₑ": 1.4, "electron_masses_by_direction_mₑ": {"along c": 0.67, "along a": 2.1, "along b": 6.6}, "electron_density_of_states_mass_mₑ": 2.6, "effective_density_of_conduction_states_at_300_K_per_cm3": 1e+20, "conduction_bottom_at": "zone-boundary point k = (1, 0, 0)", "distance_to_the_next_conduction_band_eV": 0.11, "hole_mass_mₑ": 1.7, "hole_masses_by_direction_mₑ": {"along c": 0.83, "along a": 2.4, "along b": 5.4}, "hole_density_of_states_mass_mₑ": 4.1, "effective_density_of_valence_states_at_300_K_per_cm3": 2e+20, "valence_top_at": "zone-boundary point k = (1, 0, 0)", "distance_to_the_next_valence_band_eV": 0.0}, "ground_state": {"method": "r²SCAN+rVV10", "program": "dft", "energy_above_hull_meV_per_atom": 309, "magnetic_order": "none"}, "run_times": {"this_property": ["r²SCAN+rVV10 single point with band energies, 2 runs (6 atoms, 64 k-points): 8 s (bands at 9 k-points) and 11 s (bands at 80 k-points) on 4 vCPUs (Intel Xeon).", "r²SCAN+rVV10 single point with band energies, 4 runs (6 atoms, 64 k-points): from 7 s (bands at 256 k-points) to 10 s (bands at 278 k-points) on 16 vCPUs (Intel Xeon), summing to 32 s.", "BoltzTraP2, band interpolation and Boltzmann transport (6 atoms, 7 bands, 595 irreducible k-points): 32 s on 4 vCPUs (AMD EPYC).", "Together these used 12 vCPU-minutes."]}}